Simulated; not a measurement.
{"formula": "MnZrCl6", "space_group": "R-3", "property": "relaxed structure and formation energy", "method": {"name": "r²SCAN+U+rVV10 (U = 1.7 eV on Mn)", "program": "dft", "known_error": "On oxides and halides with a U in our tests, it missed measured formation enthalpies by 0.03 eV per atom and volumes by 2% on average. Its competing phases and elements may have used any of our builds. Put on one zero, their energies agreed within 0.13 meV per atom in nine of ten, but about one magnetic run in fifty ended in another state."}, "notes": ["A learned potential took the relaxation's first steps, and DFT finished it. No distortion of lower symmetry was looked for, except any that an order of spins or orbitals brings, so the crystal may be unstable against one.", "The hull is built from a list of measured and predicted phases of these elements, in the same method. Most of those were relaxed by a learned potential and then loosely by DFT, which in a few left the potential's cell as it was.", "The energies of the metals with a U, and of O₂, F₂ and Cl₂, each have a shift that is fitted to measured formation enthalpies.", "The formation energy is relative to Mn's fitted energy, ω-Zr (not its usual form) and Cl₂'s fitted energy.", "Its gap is called direct or indirect in the zone of the magnetic cell, which is twice as large as the crystal's primitive cell and folds its bands.", "In our tests on five chlorides and bromides, the gap in r²SCAN with a U was up to 1.5 eV too narrow.", "r²SCAN+U+rVV10 can choose the wrong magnetic order, or give one to a crystal that really has none."], "structure": {"cell": {"a": 6.213, "c": 17.171}, "sites": [["Mn", "3a", 0, 0, 0], ["Zr", "3b", 0, 0, 0.5], ["Cl", "18f", 0.0061, 0.3414, 0.2493]], "relaxed_in": "r²SCAN+U+rVV10 (U = 1.7 eV on Mn)", "before_relaxation": {"source": "a calculated one from the Alexandria database", "space_group": "R-3", "cell": {"a": 6.43, "c": 17.276}, "sites": [["Mn", "3a", 0, 0, 0], ["Zr", "3b", 0, 0, 0.5], ["Cl", "18f", 0.0039, 0.3612, 0.2495]]}}, "values": {"formation_energy_eV_per_atom": -1.893, "energy_above_hull_meV_per_atom": 23, "band_gap_eV": 3.16, "gap_is_direct": true, "least_direct_gap_eV": 3.16, "density_g_per_cm3": 3.11, "volume_Å3_per_atom": 23.92, "magnetic_order": "antiferromagnetic", "kind_of_order_is_decided_in_this_method": true, "net_moment_μB_per_formula_unit": 0.0, "dimensions_of_bonding": 3, "is_polar": false, "nearest_neighbours_Å": {"Zr–Cl": 2.47, "Mn–Cl": 2.54}, "neighbours": {"Mn": "6 Cl at 2.54 Å [MnCl₆ octahedron]", "Zr": "6 Cl at 2.47 Å [ZrCl₆ octahedron]", "Cl": "1 Zr at 2.47 Å and 1 Mn at 2.54 Å (Zr–Cl–Mn 133°)"}, "lowest_mixture_of_other_formulas": [{"formula": "ZrCl4", "space_group": "P2/c", "share_of_atoms": 0.625, "formation_energy_eV_per_atom": -2.071, "structure_is_from": "the Materials Project"}, {"formula": "MnCl2", "space_group": "R-3m", "share_of_atoms": 0.375, "formation_energy_eV_per_atom": -1.635, "structure_is_from": "the Materials Project"}], "energy_above_that_mixture_meV_per_atom": 15}, "notes_on_the_results": {"notes": ["Through its 6 Cl, Mn shares corners with 6 Zr. Through its 6 Cl, Zr shares corners with 6 Mn.", "The crystal lies 23 meV per atom above another structure of this formula, one from our own calculations in space group R3. That structure has a formation energy of −1.916 eV per atom and 25.7 Å³ per atom, and is listed with 8 atoms in its primitive cell. On its own mesh of k-points, that structure's gap is 3.1 eV in r²SCAN+U+rVV10 (a full calculation may find another magnetic order, and a gap that differs by about 1 eV).", "Occupations of the d shells' natural orbitals, out of 1 for each spin, with U = 1.7 eV on Mn: Mn, majority 1.00 × 3, 0.99 × 2 and minority 0.09 × 2, 0.03, 0.02 × 2."]}, "run_times": {"relaxation_and_ground_state": ["The learned potential PET-OMat, first guess at the structure, which DFT may not use (8 atoms): 6 s on 4 vCPUs (AMD EPYC).", "r²SCAN+U+rVV10 single point, 3 runs (spin-polarised): from 10 s (8 atoms, 4×4×4 k-mesh, light settings) to 17 s (16 atoms, 32 k-points, light settings) on 4 vCPUs (Intel Xeon), summing to 39 s.", "r²SCAN+U+rVV10 single point, 4 runs (spin-polarised): from 6 s (8 atoms, 6×6×6 k-mesh) to 9 s (16 atoms, 32 k-points, light settings) on 16 vCPUs, summing to 30 s.", "r²SCAN+U+rVV10 relaxation (8 atoms, 4×4×4 k-mesh, spin-polarised, 6 steps): 6 s on 16 vCPUs (Intel Xeon).", "r²SCAN+U+rVV10 single point with band energies, 3 runs (16 atoms, 108 k-points, spin-polarised): from 10 s (bands at 15 k-points) to 19 s (bands at 52 k-points) on 16 vCPUs (Intel Xeon), summing to 48 s.", "Together these used 25 vCPU-minutes."]}}